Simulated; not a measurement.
{"reaction": "Zr(NMe2)3(NiPr2) → Zr(NMe2)3 + NiPr2", "what": "Loss of NiPr2 from (diisopropylamido)tris(dimethylamido)zirconium as a radical, in the gas", "ligands": {"NMe2": "dimethylamido", "NiPr2": "diisopropylamido"}, "about": "Each species is calculated as one uncharged molecule in vacuum, in its lowest form found, whatever its form in a real solid, liquid or vapour. Molecules are chosen to fill series, and some have never been made.", "series": ["Loss of NiPr2 from M(NMe2)3(NiPr2) as a radical, in the gas", "Loss of X from Zr(NMe2)3X as a radical, in the gas", "Loss of NiPr2 from Zr(NiPr2)Z3 as a radical, in the gas"], "method": {"program": "The DFT code, in Gaussian basis sets, with all electrons and scalar relativity (X2C).", "structures": "Shapes, conformers and spins were searched with the learned potential OrbMol-v2. The lowest few of each spin were then relaxed in PBE0-D3(BJ), which also gave the harmonic vibrations. That used x2c-TZVPPall on C and H, and the energies' basis on other atoms.", "energies": "Single points on those structures, each with a search for lower electronic states, in x2c-TZVPPall (quadruple zeta from K on) with added diffuse functions, and with no counterpoise correction. Open shells are unrestricted, and so is a singlet where that lowers it. Each species has the spin that is lowest in ωB97M-V, which is the main method. ωB97M(2) is a double hybrid. Its second-order term can fail badly for a partly filled d shell, above all in the first row.", "thermal_terms": "An ideal gas at 1 bar, of rigid rotors with PBE0-D3(BJ)'s unscaled harmonic vibrations. The entropy of modes under about 100 cm⁻¹ is damped by Grimme's formula. Only one conformer counts, so entropies and free energies of floppy molecules are rough. All the methods share these terms, and the spin–orbit shift.", "charges_and_bond_orders": "Intrinsic charges and spin populations come from the DFT code's own form of intrinsic atomic orbitals, and bond orders are Wiberg–Mayer indices in similar orbitals.", "spin_orbit_coupling": "Its shift is that of self-consistent two-component PBE0, in a triple-zeta basis with spin–orbit core potentials on heavy atoms. A light degenerate radical has its first-order lowering instead, and a free F, Cl or Br atom has its hydride's shift plus that lowering (an atom's from the DFT code's built-in PBE atom)."}, "check_against_measurements": "This reaction counts as unchecked, as the check had too few cases like it. On 30 measured transition metals' bond enthalpies (nearly all to F, Cl or methyl, and none of them to Zr or Hf), ωB97M-V is off by a mean of 18 kJ/mol (4.8%), and passes the marks that were set beforehand.", "check_of_the_search": "Of 139 random reactions that were searched again, with 2.5 times the effort and other random starts, 0 of 263 species and 2 of 32 saddles came out over 4 kJ/mol lower. The largest fall in a barrier was 41 kJ/mol (13%). The reaction enthalpies moved by a mean of 0.1 kJ/mol (0.04%). That leaves out 1 whose repeat hadn't ended.", "products_less_reactants": {"enthalpy_at_298_K_kJ_per_mol": {"ωB97M-V": 374.2, "PBE0-D3(BJ)": 354.3, "r²SCAN-D4": 340.7, "ωB97M(2)": 375.3}, "agreement": "The 4 values agree on its sign. They span 35 kJ/mol, or 9% of ωB97M-V's.", "its_parts_kJ_per_mol": {"ωB97M-V electronic energy": 381.2, "spin–orbit shift": 0.0, "PBE0-D3(BJ) zero-point energy": -7.2, "heating to 298 K": 0.2}, "PBE0-D3(BJ)_entropy_at_298_K_J_per_mol_K": 202, "ωB97M-V_Gibbs_energy_at_1_bar_kJ_per_mol": {"298 K": 314, "500 K": 272, "700 K": 230}, "D3(BJ)_dispersion's_part_of_PBE0's_value_kJ_per_mol": 40.8}, "the_broken_bond_in_PBE0-D3(BJ)": {"ligand": "NiPr2", "distances_Å": {"Zr–N": 2.047}, "bond_order": 0.96, "relaxed_force_constant_N_per_m": 277, "ligand's_intrinsic_charge_e": -0.31, "ligand's_Bader_charge_e": -0.58, "electronic_energy_to_part_the_unrelaxed_fragments_kJ_per_mol": 408, "their_relaxation_afterwards_kJ_per_mol": {"the rest": -31, "the ligand": -16}}, "ceilings_on_the_rate": {"method": "A rough ceiling, as no path was searched: the equilibrium constant, times the rate at which the two products would rejoin if every collision of hard spheres 5 Å across did so, and at most kT/h. A barrier to rejoining, a change of spin or the need to line up makes the real rate lower, perhaps by powers of ten. It's the forward rate alone, in the high-pressure limit, so a small molecule at a reactor's pressure can be far slower, and a surface far faster. The rates aren't checked against measurements, and an error of 10 kJ/mol changes one 8-fold at 300 °C. The methods share their entropies, whose error can be tenfold too, and isn't in the spread.", "200 °C": {"log10_of_the_rate_per_s": {"ωB97M-V": -20.9, "PBE0-D3(BJ)": -18.7, "r²SCAN-D4": -17.2, "ωB97M(2)": -21.1}, "spread_across_methods_in_powers_of_ten": 3.8, "in_ωB97M-V": {"set_by": "the products' parting", "ΔH_kJ_per_mol": 372, "log10_of_the_prefactor_of_exp(−ΔH/RT)_per_s": 20.1}}, "300 °C": {"log10_of_the_rate_per_s": {"ωB97M-V": -13.7, "PBE0-D3(BJ)": -11.9, "r²SCAN-D4": -10.7, "ωB97M(2)": -13.8}, "spread_across_methods_in_powers_of_ten": 3.2, "in_ωB97M-V": {"set_by": "the products' parting", "ΔH_kJ_per_mol": 371, "log10_of_the_prefactor_of_exp(−ΔH/RT)_per_s": 20.1}}, "400 °C": {"log10_of_the_rate_per_s": {"ωB97M-V": -8.7, "PBE0-D3(BJ)": -7.1, "r²SCAN-D4": -6.1, "ωB97M(2)": -8.8}, "spread_across_methods_in_powers_of_ten": 2.7, "in_ωB97M-V": {"set_by": "the products' parting", "ΔH_kJ_per_mol": 369, "log10_of_the_prefactor_of_exp(−ΔH/RT)_per_s": 20.0}}}, "species": [{"species": "Zr(NMe2)3(NiPr2)", "name": "(diisopropylamido)tris(dimethylamido)zirconium", "formula": "C12H32N4Zr", "spin": "singlet", "starts_relaxed": {"by the learned potential": 48, "by DFT, until clearly higher": 2}, "in_PBE0-D3(BJ)": {"bonds_to_the_centre": [{"ligand": "NMe2", "count": 3, "distances_Å": {"Zr–N": 2.054}, "bond_order": 0.94, "relaxed_force_constant_N_per_m": 265, "ligand's_intrinsic_charge_e": -0.35}, {"ligand": "NiPr2", "count": 1, "distances_Å": {"Zr–N": 2.047}, "bond_order": 0.96, "relaxed_force_constant_N_per_m": 277, "ligand's_intrinsic_charge_e": -0.31}], "angles_degrees": {"N–Zr–N": [108, 110, 113]}, "centre's_charge_e": {"intrinsic": 1.36, "Bader": 2.38}, "dipole_moment_D": 0.5, "highest_filled_level_eV": -5.56, "orbital_gap_eV": 5.28, "zero_point_energy_kJ_per_mol": 1149.2, "entropy_at_298_K_J_per_mol_K": 715, "strongest_harmonic_infrared_bands_[cm⁻¹,km/mol]": [[984, 341], [1215, 155], [2956, 428], [2962, 350], [2988, 233]], "atoms_Å": "Zr 0.000 0.000 0.000; C -2.446 -0.220 1.603; N -1.022 -0.064 1.780; C -0.650 -0.008 3.165; H -2.707 -0.278 0.538; H -3.011 0.624 2.027; H -2.825 -1.139 2.073; H -0.929 -0.926 3.704; H -1.140 0.829 3.685; H 0.428 0.123 3.273; C -0.792 -1.464 -2.657; N -0.633 -1.520 -1.228; C -1.071 -2.779 -0.682; H -0.199 -2.240 -3.164; H -0.472 -0.495 -3.047; H -1.839 -1.611 -2.960; H -2.129 -2.982 -0.908; H -0.488 -3.623 -1.082; H -0.959 -2.794 0.406; C 0.384 2.221 -2.089; N -0.393 1.779 -0.961; C -1.425 2.722 -0.618; H -0.234 2.339 -2.992; H 0.870 3.192 -1.903; H 1.175 1.503 -2.326; H -2.002 2.374 0.242; H -2.128 2.880 -1.450; H -1.010 3.708 -0.358; C 2.808 -2.499 0.025; C 3.038 -1.045 -0.368; C 3.078 -0.901 -1.884; N 2.026 -0.182 0.220; C 2.491 0.867 1.116; C 3.188 0.325 2.361; C 3.351 1.917 0.420; H 2.809 -2.610 1.110; H 1.839 -2.834 -0.352; H 3.579 -3.152 -0.393; H 4.023 -0.750 0.016; H 2.116 -1.195 -2.312; H 3.280 0.133 -2.170; H 3.850 -1.537 -2.324; H 1.586 1.398 1.472; H 3.415 1.129 3.064; H 2.564 -0.414 2.865; H 4.132 -0.158 2.098; H 2.811 2.359 -0.418; H 3.633 2.715 1.111; H 4.272 1.471 0.037"}}, {"species": "Zr(NMe2)3", "name": "tris(dimethylamido)zirconium", "formula": "C6H18N3Zr", "spin": "doublet", "⟨S²⟩_in_ωB97M-V": 0.752, "starts_relaxed": {"by the learned potential": 32, "by DFT, until clearly higher": 1}, "in_PBE0-D3(BJ)": {"bonds_to_the_centre": [{"ligand": "NMe2", "count": 3, "distances_Å": {"Zr–N": 2.038}, "bond_order": 1.01, "relaxed_force_constant_N_per_m": 280, "ligand's_intrinsic_charge_e": -0.32}], "angles_degrees": {"N–Zr–N": [120]}, "centre's_charge_e": {"intrinsic": 0.97, "Bader": 1.82}, "centre's_intrinsic_spin_population": 1.06, "dipole_moment_D": 0.15, "highest_filled_level_eV": -3.89, "orbital_gap_eV": 3.01, "zero_point_energy_kJ_per_mol": 639.4, "entropy_at_298_K_J_per_mol_K": 526, "strongest_harmonic_infrared_bands_[cm⁻¹,km/mol]": [[549, 135], [982, 383], [1288, 153], [2968, 727], [3006, 228]], "atoms_Å": "Zr 0.000 0.000 0.000; C 1.768 2.464 -0.883; N 0.737 1.900 -0.054; C 0.171 2.877 0.843; H 2.158 1.722 -1.584; H 1.389 3.305 -1.481; H 2.613 2.841 -0.289; H 0.935 3.313 1.503; H -0.584 2.424 1.495; H -0.311 3.705 0.303; C -2.217 -1.719 1.071; N -1.838 -0.353 0.808; C -2.877 0.574 1.168; H -1.401 -2.409 0.830; H -3.095 -2.025 0.484; H -2.457 -1.877 2.132; H -3.108 0.536 2.243; H -2.591 1.600 0.924; H -3.810 0.362 0.627; C 2.380 -1.300 -1.291; N 0.989 -1.499 -0.965; C 0.509 -2.780 -1.409; H 2.557 -1.315 -2.376; H 3.017 -2.074 -0.840; H 2.740 -0.338 -0.911; H -0.555 -2.899 -1.192; H 0.632 -2.901 -2.495; H 1.046 -3.610 -0.926"}}, {"species": "NiPr2", "name": "diisopropylaminyl radical", "formula": "C6H14N", "smiles": "CC(C)[N]C(C)C", "spin": "doublet", "⟨S²⟩_in_ωB97M-V": 0.754}], "run_times": ["search over shapes, conformers and spins, with the learned potential OrbMol-v2, 3 runs (21 to 49 atoms): 61 to 1,137 s each on 4 vCPUs (AMD EPYC).", "PBE0-D3(BJ) relaxations and vibrations, in the DFT code (49 atoms): 851 s on 32 vCPUs (AMD EPYC).", "single points in four functionals, with PBE0's charges and bond orders, in the DFT code (49 atoms): 351 s on 32 vCPUs (AMD EPYC).", "PBE0-D3(BJ) relaxations and vibrations, in the DFT code (28 atoms): 262 s on 16 vCPUs (AMD EPYC).", "single points in four functionals, with PBE0's charges and bond orders, in the DFT code (28 atoms): 202 s on 16 vCPUs (AMD EPYC).", "PBE0-D3(BJ) relaxations and vibrations, in the DFT code (21 atoms): 71 s on 8 vCPUs (AMD EPYC).", "single points in four functionals, with PBE0's charges and bond orders, in the DFT code (21 atoms): 65 s on 8 vCPUs (AMD EPYC).", "PBE0 single points without and with spin–orbit coupling, in the DFT code (49 atoms): 66 s on 16 vCPUs (AMD EPYC).", "PBE0 single points without and with spin–orbit coupling, in the DFT code, 2 runs (21 to 28 atoms): 93 to 133 s each on 8 vCPUs (AMD EPYC).", "PBE0-D3(BJ) single points of the two unrelaxed fragments, in the DFT code (28 atoms): 31 s on 16 vCPUs (AMD EPYC)."]}